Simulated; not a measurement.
{"formula": "CaZr2TeO8", "space_group": "Cmmm", "property": "point defect", "of": {"defect": "Al on Zr's site"}, "method": {"name": "HSE06 supercell at one k-point, with the atoms held where r²SCAN left them after a search in PBEsol, and corrected for its size", "program": "VASP 6.6.1, with our DFT code for the band gap and the permittivities, and pydefect 0.10.1 for the correction"}, "notes": ["Charges from +3 to −1 were calculated, in a supercell of 48 atoms whose images lie 9.5 Å apart. There, at one mean-value k-point, away from Γ, VASP relaxed 16 defect structures with PBEsol, and then, with r²SCAN, the best at each charge that the defect held. A relaxation stops, often at its first step in the second functional, once it is predicted to gain under 4 meV more in the first or 8 meV in the second, and that gain is counted. One that runs out of steps may have up to 50 meV left. The size correction (after Kumagai and Oba) uses a static permittivity of 15.9 to 19.2 by axis.", "VASP then ran HSE06 on four of the defect's structures and on the perfect cell, with the atoms held. Those are the states that were stable in r²SCAN or might become so, and the hybrid hasn't tested any other charge. The valence-band top is the perfect cell's highest level, moved by r²SCAN's step from its k-point to the true top, and the gap of 3.9 eV is HSE06's by our DFT code. These values leave out spin–orbit coupling, which hardly changes the ground state's gap.", "The remaining notes are on the crystal's structure and ground state.", "The gap in r²SCAN is typically 20 to 30% too narrow, by our tests."], "values": {"stable_charges": null, "transition_levels": null}, "structure": {"cell": {"a": 6.759, "b": 6.889, "c": 6.605}, "sites": [["Ca", "2a", 0, 0, 0], ["Zr", "4l", 0, 0.5, 0.2442], ["Te", "2d", 0, 0, 0.5], ["O", "4i", 0, 0.3204, 0], ["O", "4j", 0, 0.285, 0.5], ["O", "8o", 0.195, 0, 0.2894]], "relaxed_in": "r²SCAN", "starting_structure": "a calculated one from the Alexandria database"}, "ground_state": {"method": "r²SCAN", "program": "our DFT code", "energy_above_hull_meV_per_atom": 63, "magnetic_order": "none"}, "notes_on_the_results": {"notes": ["Its levels in HSE06 aren't settled, since at a charge of +2 a carrier has a wide orbital, which in so small a cell gains up to 0.2 eV too much by exchange with itself.", "Counting from the valence-band top, the study from r²SCAN's energies, in the same gap, has (+1/0) at 1.42 eV; (0/−1) at 1.49 eV.", "These further numbers aren't settled. By HSE06's own states, at +2, +1, 0 and −1, (+2/+1) lies 0.02 eV above the valence-band top, and (+1/−1) lies 1.58 eV above the valence-band top. The energy of so spread a hole depends on the cell. At its one k-point, the perfect crystal's highest filled level lies 0.16 eV below the valence-band top, and the hole gains up to 0.21 eV by exchange with itself."], "on_the_method": {"known_error": "Only two deep acceptors' levels were checked, which were 0.06 and 0.13 eV deeper than measured."}}, "run_times": {"this_property": ["Our DFT code, r²SCAN single point (12 atoms, 72 k-points): 8 s on 4 vCPUs (Intel Xeon).", "Our DFT code, HSE06 single point (12 atoms, 64 k-points): 36 s on 16 vCPUs (Intel Xeon).", "Our DFT code, r²SCAN single point with band energies (12 atoms, 108 k-points, bands at 4 k-points): 10 s on 4 vCPUs (Intel Xeon).", "Our DFT code, r²SCAN DFPT Γ-point phonons, permittivity and Born charges with their ground state (12 atoms, 72 k-points, further k-points of its own for the field's response): 27 s on 16 vCPUs (AMD EPYC).", "pydefect, finite-size charge corrections, 19 runs: 2 to 3 s each on 4 vCPUs (AMD EPYC), summing to 45 s.", "Its runs, timed or not, include those on the perfect crystal, and the semilocal search for the defect's structures."]}}